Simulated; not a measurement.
{"formula": "C16H24MgN2O8", "space_group": "P-1", "property": "effective masses", "method": {"name": "r²SCAN+rVV10 without spin–orbit coupling or phonons, as the bare bands' conductivity masses, averaged over each edge's carriers at 300 K", "program": "The DFT code and BoltzTraP2 26.3.1"}, "notes": ["A carrier's mass is the harmonic mean over directions.", "The distance to the next band is the least at one k-point, among the states within 0.1 eV of the edge.", "A density-of-states mass gives the effective density of states at 300 K, and can lie under the conductivity mass where a band isn't parabolic.", "Values are capped at 50 mₑ. A heavier mass is only rough, and the interpolation's noise can make it far too light.", "Coordinates of k are in the reciprocal axes of the conventional cell.", "The remaining notes are on the crystal's structure and ground state.", "In a crystal of molecules, the gap in r²SCAN+rVV10 was typically 35 to 45% narrower than by G₀W₀ in our tests."], "caution": "Some of these results are doubtful; see the notes after them.", "values": {"electron_mass_mₑ": 16, "electron_masses_by_direction_mₑ": {"at 19° from [1−10]": 7.8, "at 14° from b": 22, "at 5° from the normal to the ab plane": "over 50"}, "electron_density_of_states_mass_mₑ": 12, "effective_density_of_conduction_states_at_300_K_per_cm3": 1.1e+21, "conduction_bottom_at": "near k = (0.2, 0.27, 0.5)", "distance_to_the_next_conduction_band_eV": 0.01, "hole_mass_mₑ": 35, "hole_masses_by_direction_mₑ": {"at 10° from [1−1−1]": 18, "at 18° from [101]": "over 50", "at 20° from [01−1]": "over 50"}, "hole_density_of_states_mass_mₑ": 19, "effective_density_of_valence_states_at_300_K_per_cm3": 2.1e+21, "valence_top_at": "near k = (0.34, 0.22, 0.18)", "distance_to_the_next_valence_band_eV": 0.0}, "structure": {"cell": {"a": 7.46, "b": 7.704, "c": 9.172, "alpha": 83.21, "beta": 74.61, "gamma": 61.66}, "sites": [["N", "2i", 0.1054, 0.1979, 0.5747], ["H", "2i", 0.0465, 0.8517, 0.2732], ["H", "2i", 0.0933, 0.7052, 0.8563], ["H", "2i", 0.0777, 0.4274, 0.6897], ["H", "2i", 0.1616, 0.3916, 0.0915], ["H", "2i", 0.1573, -0.0286, 0.443], ["H", "2i", 0.31, 0.1322, 0.0556], ["H", "2i", 0.2425, 0.2998, 0.9051], ["H", "2i", 0.3214, 0.5632, 0.1515], ["H", "2i", 0.4031, 0.6732, 0.2629], ["H", "2i", 0.3768, 0.4553, 0.5129], ["H", "2i", 0.447, 0.7072, 0.0632], ["H", "2i", 0.4587, -0.0166, 0.2525], ["Mg", "1a", 0, 0, 0], ["C", "2i", 0.1661, 0.3309, 0.5912], ["C", "2i", 0.1884, 0.2706, 0.0236], ["C", "2i", 0.208, 0.079, 0.4535], ["C", "2i", 0.3388, 0.6936, 0.1644], ["C", "2i", 0.3332, 0.347, 0.4915], ["C", "2i", 0.3616, 0.7856, 0.7389], ["C", "2i", 0.376, 0.0851, 0.3474], ["C", "2i", 0.4434, 0.2188, 0.3676], ["O", "2i", -0.0007, 0.2592, 0.0396], ["O", "2i", 0.1436, 0.8685, 0.1795], ["O", "2i", 0.2828, 0.9008, 0.8517], ["O", "2i", 0.29, 0.6802, 0.708]], "relaxed_in": "r²SCAN+rVV10", "starting_structure": "a measured one from the Crystallography Open Database"}, "ground_state": {"method": "r²SCAN+rVV10", "program": "dft", "energy_above_hull_meV_per_atom": 176, "magnetic_order": "none"}, "notes_on_the_results": {"notes": ["Electrons, whose edge lies at a point near k = (0.2, 0.27, 0.5): 7.79 mₑ at 19° from [1−10], 21.5 at 14° from b and 56 at 5° from the normal to the ab plane, with a harmonic mean of 15.6. Their density-of-states mass, with all bands and valleys, is 12.3 mₑ. At the edge's own wavevector, the next band lies 0.13 eV higher. Among the states within 0.1 eV of the edge, that vertical distance falls to about 0.01 eV.", "Holes, whose edge lies at a point near k = (0.34, 0.22, 0.18): 17.8 mₑ at 10° from [1−1−1], 62 at 18° from [101] and 75 at 20° from [01−1], with a harmonic mean of 35.0. Their density-of-states mass, with all bands and valleys, is 18.9 mₑ. At the edge's own wavevector, the next band lies 0.10 eV lower. Among the states within 0.1 eV of the edge, that vertical distance falls to zero.", "HSE06 puts the valence top at zone-boundary point k = (0.5, 0, 0.5), so the holes' masses may differ from these.", "The remaining notes are on the crystal's structure and ground state.", "Its volume ends 9% smaller than in the measured structure from which it began. The calculation leaves out thermal and zero-point expansion."], "on_the_method": {"known_error": "We have no test on crystals of molecules or on bands as narrow as its electrons' and holes', whose masses depend strongly on the functional, and whose real carriers often hop as small polarons."}}, "run_times": {"this_property": ["r²SCAN+rVV10 single point with band energies, 5 runs (51 atoms, 3×3×3 k-mesh): from 11 s (bands at 2 k-points) to 95 s (bands at 320 k-points) on 16 vCPUs, summing to 2.8 min.", "BoltzTraP2, band interpolation and Boltzmann transport (51 atoms, 10 bands, 336 irreducible k-points): 4 s on 4 vCPUs (AMD EPYC).", "Together these used 45 vCPU-minutes."]}}